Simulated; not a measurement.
{"material": "amorphous SiO₂/largely crystalline HfO₂ with an oxide layer of 50% Ga and 50% Nb", "family": "dipole layers between amorphous silica and largely crystalline hafnia", "design": {"dopant": "Ga", "codopant": "Nb", "share": 50}, "added_cations_1e14_per_cm2": {"Ga": 3.63, "Nb": 3.63}, "method": "Learned potentials made this structure. NEP89 quenched the two films, and PET-MAD relaxed them, and then, with every mass set to 25 u, melted the middle of the stack at 5000 K, held it at 3200 K for 4.5 ps, cooled it to 1400 K in 9 ps and then to 100 K, and relaxed it. r²SCAN at 500 eV (PAW, Γ point, dipole correction) then relaxed it for up to 12 steps, towards 0.12 eV/Å. Atoms tagged 0 stayed where the potentials put them, and those tagged 2 moved as one body. The undoped stacks' and crystalline oxides' values were calculated beforehand in the DFT code, with the same PAW files. A threshold shift is the vacuum step of a blank, which is the same stack with a layer of HfO₂, less this stack's.", "check_against_measurements": "This method missed its check: for six elements, differences between mean shifts were 0.32 V off, where 0.25 was allowed and predicting no change gives 0.44. That supports a large change's direction, and not its size. The other quantities are unchecked. No measured shift was compared for Ga. No measured shift was compared for Nb.", "limits": "There is no silicon channel, gate metal or fixed charge, and the layer was put at the interface by hand. The potentials have no explicit long-range electrostatics. PET-MAD's energies favour large dipoles more than r²SCAN's do, so it probably exaggerates differences between layers. The slab's free faces can set its gap. The melt's height is fixed by an assumed volume for each oxide, which the added thickness mostly repeats.", "note": "This is one small glass. Its step scatters from glass to glass by 0.6 to 1.2 V, depending on the layer, so only the mean of many is a prediction. A state's shares are as the DFT code divides it among the atoms, and another division would give other shares.", "zero_of_the_shifts": "The blank only adds HfO₂ to HfO₂, which should shift nothing, yet its vacuum step lies 0.26 ± 0.05 V from that of the stack with no layer, for an unknown cause. So the zero of these shifts is unsure by about that much, and those from the blank were mostly more negative than the measured ones. This layer's mean shift is negative from the blank and positive from the stack with no layer, so the calculation doesn't show which way it moves a threshold.", "threshold_shift_of_all_cells_V": {"mean": -0.053, "standard_error": 0.07, "cells": 127, "mean_from_the_stack_with_no_layer": 0.209}, "r2SCAN": {"vacuum_step_hafnia_less_silica_eV": -3.01, "slab_gap_eV": 2.691, "highest_filled_state_shares": {"O": 0.95, "Si": 0.03, "Hf": 0.0, "Nb": 0.0, "Ga": 0.02}, "lowest_empty_state_shares": {"O": 0.34, "Si": 0.0, "Hf": 0.09, "Nb": 0.57, "Ga": 0.0}, "threshold_shift_V": 1.384, "largest_force_left_eV_per_angstrom": 0.113, "dopants": {"Ga": {"effective_coordination_number": 3.59, "oxygen_bond_angstrom": 1.829, "share_of_its_oxygens_on_Si": 0.69, "share_of_its_oxygens_on_Hf": 0.25}, "Nb": {"effective_coordination_number": 4.7, "oxygen_bond_angstrom": 1.927, "share_of_its_oxygens_on_Si": 0.16, "share_of_its_oxygens_on_Hf": 0.68}}, "Si_O_Si_bridges": 41, "oxygens_on_one_Si": 14, "O_O_bonds": 0}, "structure_from_the_learned_potentials": {"cell_angstrom": [10.5, 10.5, 29.0], "elements": "O Si O O O O O O O O O O O Si Si Si O O Si Si O O O O Si Si O Si Si O Si O Si O O O O Si O Si Si O O O Si O O O O O Si O O O O O O O Si O Si O Si O O Si Si Si Si O O O O Hf O O O Hf O O O Hf O O Hf O O Hf Hf O O Hf O O O O Hf O O O O Hf Hf O Hf O Hf Hf O Hf O O O Hf O O Hf O O Hf O O O Hf Hf O Hf O O O O Hf Hf O O Hf O O O O O Hf O O O O O O O O O Nb Nb O O Nb O O O Ga O O Ga O Nb Ga O Ga", "tags": "100110001110111100110010000011100110110001111101011010011110000111001100121121222111221122211111122121222221211212221121221121112212211221112221111111111111111111111111", "positions_angstrom": [[8.92, 4.496, 10.562], [8.002, 7.991, 5.894], [7.133, 3.147, 7.265], [7.833, 6.641, 9.333], [0.854, 5.08, 9.968], [8.863, 3.274, 5.358], [6.727, 7.056, 5.508], [1.797, 2.548, 8.344], [0.419, 9.482, 11.737], [6.225, 2.352, 18.22], [2.004, 7.446, 10.225], [3.029, 1.208, 6.43], [2.441, 2.38, 12.168], [6.938, 10.325, 11.021], [0.808, 2.562, 12.051], [4.759, 8.803, 11.941], [7.755, 9.486, 5.233], [6.931, 1.698, 5.008], [4.632, 5.665, 11.483], [2.777, 8.331, 14.027], [6.109, 5.636, 7.64], [7.339, 0.576, 7.369], [0.329, 2.404, 10.512], [2.779, 5.827, 8.246], [5.842, 5.8, 6.053], [6.678, 1.872, 8.136], [9.803, 2.257, 7.813], [6.895, 0.259, 5.81], [5.0, 9.154, 9.234], [6.028, 9.338, 17.687], [10.261, 5.068, 11.202], [10.271, 7.116, 8.025], [10.006, 3.238, 6.495], [2.702, 0.991, 14.462], [5.92, 5.286, 10.377], [5.298, 10.439, 5.812], [4.841, 7.217, 11.779], [6.221, 1.998, 12.675], [10.113, 4.796, 6.94], [2.876, 5.554, 6.646], [8.895, 7.682, 8.684], [7.173, 2.298, 9.577], [0.141, 1.482, 13.068], [6.467, 9.826, 9.534], [9.931, 9.964, 10.536], [4.803, 1.992, 13.458], [8.03, 8.326, 7.479], [3.356, 5.214, 10.655], [1.516, 6.285, 6.061], [8.527, 0.126, 11.103], [3.221, 2.203, 13.577], [4.183, 9.732, 7.978], [6.004, 1.094, 11.374], [0.881, 2.665, 5.846], [4.234, 6.1, 5.923], [9.362, 8.633, 9.842], [3.715, 9.266, 13.095], [4.152, 9.425, 10.577], [2.203, 5.934, 9.745], [3.01, 3.944, 6.453], [10.464, 6.344, 6.602], [6.355, 4.455, 5.238], [4.367, 0.51, 7.016], [0.364, 4.082, 12.389], [0.162, 0.293, 9.312], [6.284, 6.321, 9.08], [2.219, 2.569, 6.764], [7.271, 3.165, 5.652], [0.406, 1.886, 8.99], [5.27, 7.566, 9.061], [9.401, 7.14, 5.596], [5.075, 1.674, 7.918], [7.153, 7.54, 20.38], [9.114, 10.192, 23.564], [4.344, 10.222, 19.84], [1.763, 9.153, 19.419], [5.614, 8.728, 22.17], [8.934, 6.474, 19.808], [2.114, 0.951, 21.984], [2.115, 3.477, 22.172], [7.365, 0.986, 23.939], [8.236, 9.658, 18.009], [0.998, 3.333, 17.27], [6.717, 3.459, 12.307], [7.363, 7.61, 22.46], [3.863, 6.236, 23.931], [0.856, 7.347, 17.665], [2.648, 3.43, 18.869], [2.115, 10.194, 23.565], [3.865, 9.044, 23.991], [9.112, 0.946, 21.981], [2.427, 0.416, 19.916], [8.416, 7.597, 18.082], [4.517, 4.401, 19.047], [4.446, 5.096, 12.984], [3.627, 2.82, 17.276], [5.767, 1.298, 19.849], [3.865, 0.986, 23.935], [2.115, 8.727, 22.173], [9.118, 1.996, 18.114], [5.615, 6.203, 21.979], [2.053, 7.175, 19.463], [3.864, 2.361, 22.464], [9.114, 3.472, 22.175], [5.614, 4.945, 23.56], [7.361, 3.796, 23.99], [3.863, 7.612, 22.462], [5.582, 5.774, 19.896], [7.363, 9.044, 23.987], [0.468, 5.423, 17.018], [5.522, 7.0, 18.342], [0.366, 3.793, 23.99], [6.941, 4.727, 17.464], [5.615, 10.195, 23.564], [9.116, 8.723, 22.172], [0.362, 6.234, 23.94], [7.954, 3.483, 18.812], [3.997, 7.369, 20.325], [9.118, 6.196, 21.979], [6.403, 0.678, 15.336], [2.109, 6.2, 21.981], [3.865, 3.795, 23.99], [5.96, 2.603, 15.7], [1.469, 9.231, 17.157], [0.364, 7.606, 22.465], [9.319, 5.698, 16.061], [5.614, 8.696, 19.534], [3.788, 7.427, 14.954], [0.365, 9.043, 23.992], [7.364, 6.237, 23.932], [3.803, 2.161, 20.235], [2.114, 4.944, 23.563], [7.363, 2.359, 22.465], [0.246, 7.207, 20.347], [3.306, 8.296, 17.504], [0.365, 2.358, 22.464], [5.614, 3.478, 22.17], [4.51, 5.166, 15.967], [7.939, 0.016, 16.3], [1.178, 2.078, 19.614], [5.617, 0.952, 21.983], [9.114, 4.943, 23.564], [0.362, 0.984, 23.936], [7.1, 10.228, 19.66], [2.081, 7.175, 13.151], [10.101, 6.539, 11.812], [6.332, 9.228, 12.103], [7.199, 1.138, 13.659], [5.085, 9.68, 15.406], [10.194, 9.998, 18.078], [1.695, 5.647, 15.484], [0.358, 1.586, 17.584], [5.01, 8.131, 16.454], [2.888, 3.557, 14.432], [2.143, 0.584, 17.854], [3.277, 5.368, 14.539], [1.929, 5.275, 18.774], [9.531, 4.922, 18.691], [1.671, 9.146, 14.965], [7.783, 6.297, 16.739], [7.419, 5.018, 20.095], [6.52, 7.218, 15.845], [7.355, 3.734, 10.65], [7.353, 2.391, 20.417], [5.241, 3.685, 16.956], [1.01, 0.457, 14.254], [0.317, 0.691, 15.957], [0.954, 7.715, 11.684]]}, "structure_after_r2SCAN": {"cell_angstrom": [10.5, 10.5, 29.0], "elements": "O Si O O O O O O O O O O O Si Si Si O O Si Si O O O O Si Si O Si Si O Si O Si O O O O Si O Si Si O O O Si O O O O O Si O O O O O O O Si O Si O Si O O Si Si Si Si O O O O Hf O O O Hf O O O Hf O O Hf O O Hf Hf O O Hf O O O O Hf O O O O Hf Hf O Hf O Hf Hf O Hf O O O Hf O O Hf O O Hf O O O Hf Hf O Hf O O O O Hf Hf O O Hf O O O O O Hf O O O O O O O O O Nb Nb O O Nb O O O Ga O O Ga O Nb Ga O Ga", "tags": "100110001110111100110010000011100110110001111101011010011110000111001100121121222111221122211111122121222221211212221121221121112212211221112221111111111111111111111111", "positions_angstrom": [[8.969, 4.475, 10.536], [8.002, 7.991, 5.894], [7.133, 3.147, 7.265], [7.848, 6.621, 9.321], [0.9, 5.075, 9.997], [8.863, 3.274, 5.358], [6.727, 7.056, 5.508], [1.797, 2.548, 8.344], [0.404, 9.469, 11.721], [6.223, 2.71, 18.496], [2.058, 7.427, 10.312], [3.029, 1.208, 6.43], [2.497, 2.452, 12.224], [6.908, 10.423, 11.084], [0.858, 2.562, 12.074], [4.71, 8.887, 11.973], [7.755, 9.486, 5.233], [6.931, 1.698, 5.008], [4.662, 5.741, 11.51], [2.754, 8.487, 14.165], [6.109, 5.636, 7.64], [7.339, 0.576, 7.369], [0.403, 2.378, 10.536], [2.779, 5.827, 8.246], [5.842, 5.8, 6.053], [6.678, 1.872, 8.136], [9.803, 2.257, 7.813], [6.895, 0.259, 5.81], [4.991, 9.209, 9.261], [6.173, 9.624, 17.71], [10.288, 5.053, 11.209], [10.271, 7.116, 8.025], [10.006, 3.238, 6.495], [2.84, 1.204, 14.593], [5.931, 5.365, 10.39], [5.298, 10.439, 5.812], [4.819, 7.303, 11.799], [6.26, 2.207, 12.732], [10.113, 4.796, 6.94], [2.876, 5.554, 6.646], [8.895, 7.682, 8.684], [7.15, 2.317, 9.588], [0.243, 1.483, 13.131], [6.418, 9.945, 9.596], [9.897, 9.963, 10.548], [4.867, 2.324, 13.546], [8.03, 8.326, 7.479], [3.404, 5.226, 10.686], [1.516, 6.285, 6.061], [8.51, 0.144, 11.149], [3.272, 2.408, 13.643], [4.183, 9.732, 7.978], [6.021, 1.212, 11.504], [0.881, 2.665, 5.846], [4.234, 6.1, 5.923], [9.311, 8.636, 9.858], [3.653, 9.346, 13.13], [4.113, 9.48, 10.593], [2.244, 5.929, 9.764], [3.01, 3.944, 6.453], [10.464, 6.344, 6.602], [6.355, 4.455, 5.238], [4.367, 0.51, 7.016], [0.359, 4.065, 12.407], [0.109, 0.3, 9.322], [6.29, 6.36, 9.062], [2.219, 2.569, 6.764], [7.271, 3.165, 5.652], [0.407, 1.882, 8.992], [5.31, 7.629, 9.082], [9.401, 7.14, 5.596], [5.075, 1.674, 7.918], [7.039, 7.927, 20.598], [9.038, 10.585, 23.824], [4.354, 10.581, 19.998], [1.903, 9.417, 19.618], [5.538, 9.122, 22.43], [8.828, 6.831, 20.046], [2.038, 1.344, 22.244], [2.039, 3.87, 22.432], [7.288, 1.378, 24.2], [8.311, 10.016, 18.178], [1.02, 3.649, 17.577], [6.763, 3.637, 12.276], [7.287, 8.003, 22.72], [3.786, 6.629, 24.192], [1.096, 7.63, 17.96], [2.67, 3.72, 19.092], [2.038, 10.587, 23.825], [3.789, 9.437, 24.252], [9.036, 1.339, 22.241], [2.423, 0.732, 20.171], [8.45, 7.929, 18.305], [4.501, 4.737, 19.274], [4.443, 5.256, 13.053], [3.651, 3.158, 17.478], [5.764, 1.649, 20.094], [3.788, 1.379, 24.195], [2.038, 9.12, 22.433], [9.101, 2.287, 18.356], [5.539, 6.596, 22.239], [1.944, 7.426, 19.888], [3.788, 2.754, 22.725], [9.038, 3.865, 22.436], [5.538, 5.338, 23.821], [7.285, 4.189, 24.25], [3.786, 8.005, 22.722], [5.493, 6.154, 20.125], [7.287, 9.437, 24.247], [0.585, 5.715, 17.304], [5.504, 7.277, 18.493], [0.289, 4.186, 24.25], [7.027, 4.969, 17.591], [5.539, 10.588, 23.824], [9.04, 9.116, 22.432], [0.285, 6.627, 24.2], [7.962, 3.815, 19.055], [3.95, 7.71, 20.558], [9.041, 6.588, 22.239], [6.604, 0.89, 15.422], [2.032, 6.593, 22.242], [3.788, 4.188, 24.25], [5.98, 2.707, 15.954], [1.688, 9.516, 17.41], [0.287, 8.0, 22.726], [9.47, 6.046, 16.331], [5.57, 9.052, 19.532], [3.816, 7.652, 15.113], [0.288, 9.436, 24.252], [7.287, 6.63, 24.192], [3.763, 2.492, 20.503], [2.038, 5.337, 23.823], [7.287, 2.752, 22.726], [0.123, 7.644, 20.626], [3.573, 8.901, 17.551], [0.288, 2.751, 22.724], [5.538, 3.871, 22.43], [4.625, 5.299, 15.948], [8.148, 0.274, 16.415], [1.162, 2.36, 19.857], [5.54, 1.345, 22.243], [9.038, 5.336, 23.824], [0.286, 1.376, 24.196], [7.05, 10.578, 19.769], [2.058, 7.259, 13.37], [10.137, 6.516, 11.853], [6.272, 9.336, 12.162], [7.291, 1.437, 13.744], [5.333, 9.868, 15.291], [10.289, 10.322, 18.269], [1.868, 5.832, 15.821], [0.365, 1.868, 17.819], [5.147, 8.427, 16.431], [2.799, 3.773, 14.444], [2.181, 0.918, 18.124], [3.28, 5.549, 14.598], [1.891, 5.538, 19.189], [9.518, 5.282, 18.987], [1.72, 9.37, 15.141], [7.882, 6.551, 16.946], [7.334, 5.383, 20.288], [6.637, 7.425, 15.992], [7.362, 3.802, 10.588], [7.335, 2.746, 20.688], [5.29, 3.939, 17.094], [1.128, 0.691, 14.468], [0.429, 1.151, 16.126], [0.959, 7.722, 11.728]]}, "run_times": ["melt and quench of 2 cells with the learned potential PET-MAD, 64 runs (168 atoms): 3,096 to 5,842 s each on 4 vCPUs (AMD EPYC, Intel Xeon).", "r²SCAN relaxation, 127 runs (168 atoms): 116 to 860 s each on 16 vCPUs (AMD EPYC, Intel Xeon).", "HSE06 single point, 4 runs (168 atoms): 423 to 811 s each on 16 vCPUs (AMD EPYC, Intel Xeon)."]}